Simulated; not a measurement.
{"formula": "Dy2O3", "space_group": "C2/m", "property": "point defect", "of": {"defect": "interstitial Li"}, "method": {"name": "r²SCAN supercell at one k-point, searched from several starting structures in PBEsol, corrected for its size, and set against HSE06's band edges", "program": "VASP 6.6.1, with our DFT code for the band edges and the permittivity, and pydefect 0.10.1 for the correction", "known_error": "This sort of defect wasn't checked systematically, but donors' levels deeper than 0.1 eV were 0.4 eV from measured ones on average, and anion vacancies' 0.6 eV; formation energies were 0.5 eV off for Schottky and Frenkel pairs, nearly all in halides, and a like calculation of neutral oxygen vacancies was 0.8 eV off."}, "notes": ["Charges from +1 to −1 were calculated, in a supercell of 75 atoms whose images lie 10.2 Å apart. There, at one mean-value k-point, away from Γ, VASP relaxed ten defect structures with PBEsol, and then, with r²SCAN, the best at each charge that the defect held. A relaxation stops, often at its first step in the second functional, once it is predicted to gain under 4 meV more in the first or 8 meV in the second, and that gain is counted. One that runs out of steps may have up to 50 meV left. The size correction (after Kumagai and Oba) uses a static permittivity of 18 to 28 by axis.", "Aligned by the mean electrostatic potential, HSE06's valence-band top lies 0.72 eV below r²SCAN's, and its conduction-band bottom 0.26 eV above r²SCAN's, whose gap is 4.58 eV with the supercell's settings. The 4f electrons of Dy are held in the core, so any band edge, level or trapping that they would bring is left out. Unless it is said below, a deep level stays put while those edges move, so its depth changes by that edge's shift.", "Each charge's spin was chosen in PBEsol, at a k-point that splits degenerate levels, so a higher one may be the true one. Only its likeliest places were calculated, so a lower one may have been missed. Only the nearest neighbours are listed, so longer bonds may be left out. HSE06 often makes so wide a gap too narrow, by a few tenths of an eV or, in the widest, by over 2 eV, so levels may lie further from one edge or both than is given, and one just inside the true gap may be missed. The edges' error also passes into the formation energies of charged states, and of those with a shallow or localised carrier.", "The remaining notes are on the crystal's structure and ground state.", "Dy is calculated as trivalent, with its 4f electrons held in the core, so their moment and levels are left out. Its PAW file is pslibrary's, regenerated with an added f projector that was set by agreement with VASP.", "The gap in r²SCAN is usually too narrow, but the 4f levels that are left out, above all Pr's and Tb's, can really lie inside a wide gap, and make the real one narrower still."], "caution": "Some of these results are doubtful; see the notes after them.", "values": {"host_band_gap_eV": 5.56, "stable_charges": [1], "further_charges_may_be_stable": true, "transition_levels": [], "formation_energy_with_fermi_level_at_valence_band_top_eV": {"+1": -3.27}, "formation_energy_with_fermi_level_in_mid_gap_eV": -0.49, "growth_for_these_energies": {"favours_the_defect": "most", "chemical_potentials_from_elements_at_0_K_eV": {"Li": 0.0}, "in_equilibrium_with": ["elemental Li"]}}, "structure": {"cell": {"a": 13.91, "b": 3.486, "c": 8.596, "beta": 100.07}, "sites": [["Dy", "4i", 0.135, 0, 0.487], ["Dy", "4i", 0.1907, 0, 0.1373], ["Dy", "4i", 0.4669, 0, 0.1869], ["O", "2a", 0, 0, 0], ["O", "4i", 0.0287, 0, 0.6564], ["O", "4i", 0.2941, 0, 0.3764], ["O", "4i", 0.3251, 0, 0.0299], ["O", "4i", 0.3721, 0, 0.7175]], "relaxed_in": "r²SCAN", "starting_structure": "a calculated one from the Open Quantum Materials Database"}, "ground_state": {"method": "r²SCAN", "program": "our DFT code", "energy_above_hull_meV_per_atom": 27, "magnetic_order_without_4f_moments": "none"}, "notes_on_the_results": {"notes": ["At a charge of +1, it has 5 O at 1.93 to 2.30 Å. At a charge of −1, with two unpaired electrons and 57% of the atoms' spin on five Dy and one Li, it has 4 O at 2.01 to 2.09 Å.", "At a charge of −1 the defect has more electrons than its kind usually holds. The extra electrons may be trapped on the host's atoms beside it, and no run shows whether they would be lower if trapped far away.", "These further numbers aren't settled. A state at a charge of 0 isn't counted, since a carrier might trap itself more deeply. If it is counted, then by r²SCAN's own states, at +1, 0 and −1, the metastable (+1/0) lies 0.02 eV below the conduction-band bottom. At a charge of 0 the search for a trapped electron found one that is bound by 0.48 eV, but only 15% of it lies on its leading atom. The distortion that traps the electron costs 0.96 eV, so that its light would peak at 4.12 eV.", "A charge more negative than 0 would be unusual for this defect, and isn't counted. Whether a charge more negative than +1 is stable isn't known, since that turns on an energy that this method can't give.", "These numbers aren't settled, and are only for information. With the Fermi level at the valence-band top, the formation energy came out at 7.72 eV at a charge of −1. Counted from the valence-band top, the runs put the level (+1/−1) at 5.49 eV.", "With the Fermi level less than 3.27 eV above the valence-band top its energy is below zero, so it would form until it had pushed the Fermi level back.", "The remaining notes are on the crystal's structure and ground state.", "The crystal lies 27 meV per atom above another structure of this formula, one from the Materials Project in space group Ia-3."]}, "run_times": {"this_property": ["Our DFT code, r²SCAN single point (15 atoms, 60 k-points): 9 s on 4 vCPUs (AMD EPYC).", "Our DFT code, HSE06 single point with band energies (15 atoms, 36 k-points, bands at 4 k-points): 94 s on 16 vCPUs (AMD EPYC).", "Our DFT code, r²SCAN single point with band energies (15 atoms, 108 k-points, bands at 4 k-points): 11 s on 4 vCPUs (AMD EPYC).", "Our DFT code, r²SCAN DFPT Γ-point phonons, permittivity and Born charges with their ground state (15 atoms, 60 k-points, 80-point k-mesh for the field's response in a reduced basis, 192-point k-mesh for the sum of the electric susceptibility): 12 min on 16 vCPUs (Intel Xeon).", "pydefect, finite-size charge corrections, 15 runs: 2 to 4 s each on 4 vCPUs, summing to 41 s.", "Its runs, timed or not, include those on the perfect crystal, and any on an element, but not those behind its hull of competing phases."]}}